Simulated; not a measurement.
{"formula": "MgPtSbO6", "space_group": "P-31c", "property": "magnetic ground state among collinear orders", "method": {"name": "r²SCAN", "program": "dft", "known_error": "On oxides and halides that come out as metals without a U in our tests, it told rightly whether a magnet has a net moment or is an antiferromagnet in 25 of 44, and gave moments to 32 of 38 that have no magnetic order. Its competing phases and elements may have used one too. Put on one zero, their energies agreed within 0.13 meV per atom in nine of ten, but about one magnetic run in fifty ended in another state."}, "notes": ["The moments are spins alone, and a site's is that within a sphere whose radius is about 0.4 of its atom's shortest bond.", "The values with spin–orbit coupling rest on a further run, with no atom moved and the spins started along c. All the others leave it out.", "Without a U, r²SCAN can turn an insulating oxide or halide with moments into a metal.", "r²SCAN can give a metal moments that are too large, or that the real one lacks, and can choose the wrong order."], "caution": "Some of these results are doubtful; see the notes after them.", "values": {"magnetic_order": "ferromagnetic", "kind_of_order_is_decided_in_this_method": true, "net_moment_μB_per_formula_unit": 1.0, "magnetisation_T": 0.11, "site_moments_μB": {"Pt": 0.24, "O": 0.11}, "spin_polarisation_at_fermi_level_percent": -81, "whole_band_gap_of_the_insulating_spin_eV": 3.0, "with_spin_orbit": {"sizes_of_spin_moments_μB": {"Pt": 0.16}, "net_spin_moment_μB_per_formula_unit": 0.68}, "without_it_on_the_same_k_points": {"sizes_of_spin_moments_μB": {"Pt": 0.24}, "net_spin_moment_μB_per_formula_unit": 1.0}, "list_of_orders": [{"order": "parallel spins", "energy_meV_per_magnetic_atom": 0}, {"order": "spins opposed in half of the Pt–Pt pairs at 5.32 Å", "energy_meV_per_magnetic_atom": 9.7}, {"order": "spins opposed in all of the Pt–Pt pairs at 5.32 Å", "energy_meV_per_magnetic_atom": 18.3}, {"order": "no moments", "energy_meV_per_magnetic_atom": 26}]}, "structure": {"cell": {"a": 5.17, "c": 8.816}, "sites": [["Mg", "2b", 0, 0, 0], ["Pt", "2c", "1/3", "2/3", 0.25], ["Sb", "2d", "2/3", "1/3", 0.25], ["O", "12i", 0.0019, 0.348, 0.131]], "relaxed_in": "r²SCAN", "starting_structure": "a calculated one from the Alexandria database"}, "ground_state": {"method": "r²SCAN", "program": "dft", "energy_above_hull_meV_per_atom": 85}, "notes_on_the_results": {"notes": ["By their coarse meshes of k-points, the list's energies can be several meV off.", "The polarisation is averaged over about 0.1 eV, and is negative since it favours the minority spin.", "This is the lowest state found from nine collinear starts. The list's distances and energies, per Pt, are from rougher runs with fewer k-points, on the structure relaxed from parallel spins. With the two compared states relaxed and with the full k-points, the best other state lies 11.4 meV per Pt higher.", "It is a half-metal, with its gap in the majority spin. The polarisation's average reaches an edge of that gap, so the polarisation isn't a half-metal's 100% in the other spin, and the crystal may only be near one.", "Spin–orbit coupling takes the ground state's density of states at the Fermi level from 0.31 to 0.49 per eV per atom."]}}